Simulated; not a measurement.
{"formula": "Ba2YMnO6", "space_group": "Fm-3m", "property": "relaxed structure and formation energy", "method": {"name": "r²SCAN+U (U = 1.7 eV on Mn)", "program": "dft", "known_error": "On oxides and halides with a U in our tests, it missed measured formation enthalpies by 0.03 eV per atom and volumes by 1% on average. Its competing phases and elements may have used any of our builds. Put on one zero, their energies agreed within 0.13 meV per atom in nine of ten, but about one magnetic run in fifty ended in another state."}, "notes": ["A learned potential took the relaxation's first steps, and DFT finished it. No distortion of lower symmetry was looked for, except any that an order of spins or orbitals brings, so the crystal may be unstable against one.", "The hull is built from a list of measured and predicted phases of these elements, in the same method. Most of those were relaxed by a learned potential and then loosely by DFT, which in a few left the potential's cell as it was.", "The energies of the metals with a U, and of O₂, F₂ and Cl₂, each have a shift that is fitted to measured formation enthalpies.", "The states at the Fermi level are averaged over about 0.1 eV.", "The formation energy is relative to bcc Ba, hcp Y (ferromagnetic in r²SCAN, unlike the real metal; the moments lower that metal by about 40 meV per Y atom), Mn's fitted energy and O₂'s fitted energy.", "Our list of phases has no other structure of this formula, so none was compared.", "r²SCAN+U can choose the wrong magnetic order, or give one to a crystal that really has none."], "caution": "Some of these results are doubtful; see the notes after them.", "values": {"formation_energy_eV_per_atom": -2.841, "energy_above_hull_meV_per_atom": 53, "band_gap_eV": 0.0, "states_at_fermi_level_per_eV_per_atom": 0.4, "unenhanced_sommerfeld_coefficient_mJ_per_K2_per_mol_of_atoms": 0.93, "density_g_per_cm3": 6.05, "volume_Å3_per_atom": 14.13, "magnetic_order": "ferromagnetic", "kind_of_order_is_decided_in_this_method": true, "net_moment_μB_per_formula_unit": 4.0, "dimensions_of_bonding": 3, "is_polar": false, "nearest_neighbours_Å": {"Mn–O": 1.91, "Y–O": 2.23, "Ba–O": 2.93}, "neighbours": {"Ba": "12 O at 2.93 Å [BaO₁₂ cuboctahedron]", "Y": "6 O at 2.23 Å [YO₆ octahedron]", "Mn": "6 O at 1.91 Å [MnO₆ octahedron]", "O": "1 Mn at 1.91 Å, 1 Y at 2.23 Å and 4 Ba at 2.93 Å"}, "shortest_distances_of_other_pairs_Å": {"Ba–Y": 3.58, "Ba–Mn": 3.58}, "lowest_mixture_of_other_formulas": [{"formula": "Ba4Mn3O10", "space_group": "Cmce", "share_of_atoms": 0.567, "formation_energy_eV_per_atom": -2.608, "structure_is_from": "the Materials Project"}, {"formula": "Y2O3", "space_group": "Ia-3", "share_of_atoms": 0.167, "formation_energy_eV_per_atom": -3.96, "structure_is_from": "the Materials Project"}, {"formula": "BaO2", "space_group": "I4/mmm", "share_of_atoms": 0.15, "formation_energy_eV_per_atom": -2.186, "structure_is_from": "the Materials Project"}, {"formula": "BaY2O4", "space_group": "Pnma", "share_of_atoms": 0.117, "formation_energy_eV_per_atom": -3.67, "structure_is_from": "the Materials Project"}], "energy_above_that_mixture_meV_per_atom": 53}, "structure": {"cell": {"a": 8.267}, "sites": [["Ba", "8c", 0.25, 0.25, 0.25], ["Y", "4a", 0, 0, 0], ["Mn", "4b", 0.5, 0.5, 0.5], ["O", "24e", 0.2693, 0, 0]], "relaxed_in": "r²SCAN+U (U = 1.7 eV on Mn)", "before_relaxation": {"source": "a calculated one from the Alexandria database", "space_group": "Fm-3m", "cell": {"a": 8.375}, "sites": [["Ba", "8c", 0.25, 0.25, 0.25], ["Y", "4a", 0, 0, 0], ["Mn", "4b", 0.5, 0.5, 0.5], ["O", "24e", 0.2683, 0, 0]]}}, "notes_on_the_results": {"notes": ["Through its 12 O, Ba shares faces with 6 Ba, 4 Y and 4 Mn, and corners with 12 Ba. Through its 6 O, Y shares faces with 8 Ba, and corners with 6 Mn. Through its 6 O, Mn shares faces with 8 Ba, and corners with 6 Y.", "The Mn ions lie on a symmetry axis and, by a rough count from the net moment, may have their d level partly filled. Uniform strains that split it led to no clearly lower state, but no run started from a Jahn–Teller distortion that alternates from ion to ion. So r²SCAN+U could have missed a gap that needs such a distortion, or an order of the orbitals or charges.", "Occupations of the d shells' natural orbitals, out of 1 for each spin, with U = 1.7 eV on Mn: Mn, majority 0.99 × 3, 0.46 × 2 and minority 0.33 × 2, 0.14 × 3.", "The electrons with a U may settle in several states, and this is the lowest that a search found in this cell.", "The crystal comes out as a metal with its U, which suits insulators: a U favours moments, and an order of charges or orbitals that would open a gap can be missed."]}, "run_times": {"relaxation_and_ground_state": ["The learned potential PET-OMat, first guess at the structure, which DFT may not use (10 atoms): 8 s on 4 vCPUs (AMD EPYC).", "r²SCAN+U single point, 24 runs (spin-polarised): from 7 s (10 atoms, 4×4×4 k-mesh, light settings) to 56 s (20 atoms, 108 k-points, light settings) on 4 vCPUs, summing to 6.2 min.", "r²SCAN+U single point, 5 runs (spin-polarised): from 8 s (20 atoms, 108 k-points, light settings) to 47 s (20 atoms, 288 k-points) on 16 vCPUs (AMD EPYC), summing to 2.1 min.", "r²SCAN+U search for the lowest filling of the orbitals, 2 runs (10 atoms, 16 k-points, spin-polarised, light settings): 5 to 18 s each on 4 vCPUs.", "r²SCAN+U relaxation, 4 runs (spin-polarised): from 11 s (10 atoms, 7×7×7 k-mesh, 4 steps) to 34 s (40 atoms, 100 k-points, 4 steps) on 16 vCPUs (AMD EPYC), summing to 96 s.", "r²SCAN+U single point (10 atoms, 6×6×6 k-mesh, light settings): 5 s on 4 vCPUs (AMD EPYC).", "r²SCAN+U single point with band energies (10 atoms, 1,024 k-points, bands at 68 k-points, spin-polarised): 8 s on 16 vCPUs (AMD EPYC).", "r²SCAN+U single point with band energies (10 atoms, 1,024 k-points, bands at 11 k-points, spin-polarised): 21 s on 4 vCPUs (AMD EPYC).", "Together these used 90 vCPU-minutes."]}}